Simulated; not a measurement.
{"formula": "SrAlF5", "space_group": "P2_1/c", "property": "point defect", "of": {"defect": "S on F's site", "site": ["F", "4e", 0.2226, 0.611, 0.8489]}, "method": {"name": "HSE06 supercell at one k-point, with the atoms held where r²SCAN left them after a search in PBEsol, and corrected for its size", "program": "VASP 6.6.1, with our DFT code for the band gap and the permittivities, and pydefect 0.10.1 for the correction"}, "notes": ["The remaining notes are on the crystal's structure and ground state.", "The gap of a halide in r²SCAN is typically 25 to 35% too narrow, by our tests."], "caution": "Some of these results are doubtful; see the notes after them.", "values": {"host_band_gap_eV": 9.82, "stable_charges": [3, 2, 1, 0, -1], "further_charges_may_be_stable": true, "transition_levels": [{"charges": "+3/+2", "above_valence_band_eV": 2.17, "below_conduction_band_eV": 7.65}, {"charges": "+2/+1", "above_valence_band_eV": 2.83, "below_conduction_band_eV": 6.99}, {"charges": "+1/0", "above_valence_band_eV": 4.03, "below_conduction_band_eV": 5.79}, {"charges": "0/-1", "above_valence_band_eV": 5.33, "below_conduction_band_eV": 4.49}]}, "structure": {"cell": {"a": 8.93, "b": 7.446, "c": 13.425, "beta": 127.51}, "sites": [["Sr", "4e", 0.1752, 0.2183, 0.3595], ["Sr", "4e", 0.2642, 0.7202, 0.5395], ["Al", "4e", 0.2961, 0.206, 0.6641], ["Al", "4e", 0.3052, 0.6962, 0.3133], ["F", "4e", 0.0747, 0.2142, 0.6367], ["F", "4e", 0.1179, 0.7303, 0.1507], ["F", "4e", 0.1517, 0.5616, 0.3314], ["F", "4e", 0.2226, 0.611, 0.8489], ["F", "4e", 0.2295, 0.0511, 0.5428], ["F", "4e", 0.2392, 0.1111, 0.0604], ["F", "4e", 0.3704, 0.0122, 0.7757], ["F", "4e", 0.3978, 0.1628, 0.3023], ["F", "4e", 0.458, 0.6901, 0.7865], ["F", "4e", 0.4906, 0.6811, 0.4766]], "relaxed_in": "r²SCAN", "starting_structure": "a measured one from the Crystallography Open Database"}, "ground_state": {"method": "r²SCAN", "program": "our DFT code", "energy_above_hull_meV_per_atom": 0, "magnetic_order": "none"}, "notes_on_the_results": {"notes": ["Charges from +3 to −1 were calculated, in a supercell of 112 atoms whose images lie 11.6 Å apart. There, at one mean-value k-point, away from Γ, VASP relaxed 18 defect structures with PBEsol, and then, with r²SCAN, the best at each charge that the defect held. A relaxation stops, often at its first step in the second functional, once it is predicted to gain under 4 meV more in the first or 8 meV in the second, and that gain is counted. One that runs out of steps may have up to 50 meV left. The size correction (after Kumagai and Oba) uses a static permittivity of 6.6 to 7.2 by axis. Of three sites it is on the one that is lowest at a charge of −1, by 0.05 and 0.15 eV in PBEsol. Its other charges were started only there, and on another site its levels may differ. Of the ten sites that F has, only three were calculated.", "VASP then ran HSE06 on five of the defect's structures and on the perfect cell, with the atoms held. Those are the states that were stable in r²SCAN or might become so, and the hybrid hasn't tested any other charge. The valence-band top is the perfect cell's highest level, moved by r²SCAN's step from its k-point to the true top, and the gap of 9.8 eV is HSE06's by our DFT code.", "As the Fermi level rises through the gap, the defect's charge goes from +3 to +2, then +1, then 0, then −1. (+3/+2) lies 2.17 eV above the valence-band top and 7.65 eV below the conduction-band bottom. (+2/+1) lies 2.83 eV above the valence-band top and 6.99 eV below the conduction-band bottom. (+1/0) lies 4.03 eV above the valence-band top and 5.79 eV below the conduction-band bottom. (0/−1) lies 5.33 eV above the valence-band top and 4.49 eV below the conduction-band bottom.", "Counting from the valence-band top, the study from r²SCAN's energies, in the same gap, has (+3/+2) at 1.86 eV; (+2/+1) at 2.90 eV; (+1/0) at 3.84 eV; (0/−1) at 5.40 eV.", "At a charge of −1, it has 1 Al at 2.19 Å and 3 Sr at 2.75 to 3.10 Å, where F had 1 Al at 1.81 Å and 2 Sr at 2.51 to 2.67 Å, and lies 1.2 Å off the site, and one F atom has moved 1.0 Å away from the defect's site. At a charge of 0, with one unpaired electron and 83% of the atoms' spin on one S, it has 1 Al at 2.31 Å, 2 F at 2.52 to 2.77 Å and 2 Sr at 2.80 to 2.98 Å, where F had 1 Al at 1.81 Å, 1 F at 2.46 Å and 2 Sr at 2.51 to 2.67 Å, and lies 1.2 Å off the site. At a charge of +1, it has 1 F at 1.77 Å, where F had 1 Al at 1.81 Å and 2 Sr at 2.51 to 2.67 Å (of which 2 Sr are now 2.92 to 3.37 Å away and 1 Al is now 2.35 Å away), and lies 1.4 Å off the site. At a charge of +2, with one unpaired electron and 73% of the atoms' spin on one S, it has 1 F at 1.68 Å, where F had 1 Al at 1.81 Å and 2 Sr at 2.51 to 2.67 Å (of which 2 Sr are now 3.03 to 3.50 Å away and 1 Al is now 2.62 Å away), and lies 1.6 Å off the site. At a charge of +3, it has 3 F at 1.70 to 1.91 Å, where F had 1 Al at 1.81 Å and 2 Sr at 2.51 to 2.67 Å (of which 2 Sr are now 2.83 to 4.55 Å away and 1 Al is now 3.16 Å away), and lies 1.9 Å off the site, and one F atom has moved 1.4 Å towards the defect's site.", "At a charge of +3, HSE06 leaves a force of 0.8 eV/Å, net of any in the perfect cell, on an atom, so that state might gain up to some tenths of an eV by relaxing.", "No charge more positive than +3 was calculated, though it may reach one, so a level may be missing. Only the nearest neighbours are listed, so longer bonds may be left out.", "In the study in r²SCAN, the last hole at a charge of +3 is bound hardly more deeply, if at all, than one that traps itself in the perfect crystal, which gains 1.99 eV with its self-interaction avoided. So it may belong or pass to the host, and that charge may not be stable. HSE06 often makes so wide a gap too narrow, by a few tenths of an eV or, in the widest, by over 2 eV, so levels may lie further from one edge or both than is given, and one just inside the true gap may be missed."], "on_the_method": {"known_error": "Only two deep acceptors' levels were checked, which were 0.06 and 0.13 eV deeper than measured."}}, "run_times": {"this_property": ["Our DFT code, r²SCAN single point (56 atoms, 18 k-points): 13 s on 16 vCPUs (Intel Xeon).", "Our DFT code, HSE06 single point with band energies (56 atoms, 8 k-points, bands at 2 k-points): 1.7 min on 32 vCPUs (AMD EPYC).", "Our DFT code, r²SCAN single point with band energies (56 atoms, 36 k-points, bands at 4 k-points): 33 s on 16 vCPUs (Intel Xeon).", "Our DFT code, r²SCAN DFPT Γ-point phonons, permittivity and Born charges with their ground state (56 atoms, 18 k-points, further k-points of its own for the field's response): 5.7 min on 16 vCPUs (Intel Xeon).", "pydefect, finite-size charge corrections, 23 runs: 2 to 4 s each on 4 vCPUs, summing to 50 s.", "Its runs, timed or not, include those on the perfect crystal, and the semilocal search for the defect's structures."]}}